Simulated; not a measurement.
{"formula": "RbCrCl3", "space_group": "C2/c", "property": "magnetic ordering temperature, exchange couplings and magnons", "method": {"name": "r²SCAN+U+rVV10 (U = 1 eV on Cr) fit to collinear orders' energies, with a classical Monte Carlo", "program": "The DFT code and UppASD 6.0.2", "known_error": "On oxides and fluorides with a U it was mostly too low, and came within a quarter of the measured ordering temperature for 7 of 9 in our first test but only 1 of 11 in a second, where it gave 0.1 to 2 times the measured one, and it was far too high for a ferromagnetic iodide."}, "notes": ["The couplings are from the energies of collinear orders, with the relaxed crystal held. 13 runs were made, in cells of up to 40 atoms. The k-meshes have 12 to 24 points.", "The Curie–Weiss temperature is much rougher than an ordering temperature, and can have the wrong sign where couplings compete.", "A coupling's neighbours are the number of such pairs that an atom of its first site has, on average.", "With the same couplings, quantum spins S would have mean-field and Curie–Weiss temperatures (S + 1)/S times as large as these classical ones.", "With a U the couplings and magnons may still be too strong. Classical spins order too low, which can hide that in the temperature.", "An element's sites are numbered as they come in the structure.", "The remaining notes are on the crystal's structure and ground state.", "In our tests on five chlorides and bromides, the gap in r²SCAN with a U was up to 1.5 eV too narrow.", "r²SCAN+U+rVV10 can choose the wrong magnetic order, or give one to a crystal that really has none."], "caution": "Some of these results are doubtful; see the notes after them.", "structure": {"cell": {"a": 12.089, "b": 6.941, "c": 12.392, "beta": 93.18}, "sites": [["Rb", "8f", 0.166, 0.4816, 0.3712], ["Cr", "4a", 0, 0, 0], ["Cr", "4e", 0, 0.9653, 0.25], ["Cl", "8f", 0.0789, 0.2137, 0.1399], ["Cl", "8f", 0.0842, 0.2738, 0.6428], ["Cl", "8f", 0.1674, 0.0145, 0.9073]], "relaxed_in": "r²SCAN+U+rVV10 (U = 1 eV on Cr)", "starting_structure": "a calculated one from the Materials Project"}, "values": {"curie_temperature_K": null, "mean_field_temperature_K": 168, "curie_weiss_temperature_K": -172, "model_keeps_the_order": true, "magnon_bandwidth_meV": 22, "mean_spins_with_what_they_induce_μB": {"Cr1": 4.0, "Cr2": 4.0}, "chief_couplings": [{"pair": "Cr1–Cr2", "distance_Å": 3.11, "neighbours": 2, "spins": "opposed", "J_meV": -21.9}, {"pair": "Cr1–Cr1", "distance_Å": 6.2, "neighbours": 2, "spins": "parallel", "J_meV": -0.33}, {"pair": "Cr1–Cr1", "distance_Å": 6.97, "neighbours": 2, "spins": "parallel", "J_meV": 0.31}, {"pair": "Cr2–Cr2", "distance_Å": 6.21, "neighbours": 2, "spins": "parallel", "J_meV": -0.5}]}, "ground_state": {"method": "r²SCAN+U+rVV10", "program": "dft", "energy_above_hull_meV_per_atom": 0, "magnetic_order": "ferrimagnetic"}, "notes_on_the_results": {"notes": ["They are fitted to E = −Σ J e·e over pairs of unit vectors, so a positive J favours parallel spins. There are 7 couplings, out to 7.0 Å, which take in those of longer bonds. Of the couplings, 3 are too small to tell from none, and taken as none. The fit has no separate term for one bond within that reach, at 6.97 Å, so its coupling is either missing or taken in by others. The fit misses the energies by 0.05 meV per spin, where those energies span 44 meV per spin.", "All of one atom's couplings add up to: Cr1 +43.9, Cr2 +42.9 meV. In such a sum each counts as positive where it favours this order. In the model, parallel spins lie 44 meV per spin above this order, with the structure held.", "In the model this order is stable against every small turn, so no spiral, canting or other order lies lower.", "In a classical Monte Carlo (UppASD) it orders at 19 K, against 168 K in mean field. Its couplings of over a twentieth of the strongest join the spins only into chains. The Monte Carlo's figure then rests on what little holds the order together, and on the shape of the sample that was simulated, so it isn't given as a value. Whether and where the real crystal orders would also depend on quantum fluctuations and on the anisotropy, which is left out.", "The magnons are from linear spin-wave theory without anisotropy, and long waves travel at 9.9 km/s in the fastest direction and 0.97 in the slowest.", "The remaining notes are on the crystal's structure and ground state.", "Its opposed Cr moments are equal, as in an antiferromagnet, and it counts as ferrimagnetic only because no symmetry relates their sites."]}, "run_times": {"this_property": ["r²SCAN+U+rVV10 single point, 13 runs (spin-polarised): from 10 s (20 atoms, 24 k-points) to 49 s (40 atoms, 12 k-points) on 16 vCPUs (AMD EPYC), summing to 5.1 min.", "UppASD, classical Heisenberg Monte Carlo temperature scan with the model's ground state and spin waves (4 spins and 10 couplings per cell, supercells of some thousands of spins): 19 s on 16 vCPUs (Intel Xeon).", "Together these used 87 vCPU-minutes."]}}